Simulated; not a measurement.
{"formula": "Sr3W2O9", "space_group": "R-3c", "property": "dielectric response", "method": {"name": "r²SCAN perturbation theory, at 0 K", "program": "dft", "known_error": "In our tests against measurements, in r²SCAN, electronic permittivities under 5, in transition metals' compounds, were typically 10% off (4 crystals)."}, "notes": ["The indices and the reflectance, at normal incidence, hold well below the gap and above the vibrations, and the polarisability is by Clausius and Mossotti's relation. A single permittivity is a mean over directions, and the single index and the reflectance follow from the mean electronic permittivity. The principal indices are listed lowest first, and the birefringence is their spread.", "Tensors have x along a and y in the plane of a and b, and a Born tensor is that of the atom at its site's listed position, with a row for each direction of the field. An element's sites are numbered in the structure's order.", "The listed frequencies are harmonic, at Γ and transverse, with each degenerate set given once, and a negative one is imaginary. Stability away from Γ wasn't calculated.", "The values leave out spin–orbit coupling.", "The remaining notes are on the crystal's structure and ground state.", "In a wide-gap oxide of Ti, V, Nb, Ta, Mo or W, the gap in r²SCAN is typically 0 to 15% below the measured edge of absorption, by our tests."], "caution": "Some of these results are doubtful; see the notes after them.", "values": {"static_permittivity": null, "electronic_permittivity": 3.84, "ionic_permittivity": null, "refractive_index": 1.96, "principal_refractive_indices": [1.956, 1.96, 1.96], "birefringence": 0.004, "reflectance_below_the_gap": 0.105, "electronic_polarisability_Å3_per_formula_unit": 21.7, "static_permittivity_tensor": null, "electronic_permittivity_tensor": [[3.84, 0, 0], [0, 3.84, 0], [0, 0, 3.82]], "born_charges_e": [{"site": "Sr", "mean": 2.74, "tensor": [[2.95, 0, 0], [0, 2.8, 0.02], [0, -0.24, 2.47]]}, {"site": "W", "mean": 5.04, "tensor": [[4.83, 0.03, 0], [-0.03, 4.83, 0], [0, 0, 5.46]]}, {"site": "O1", "mean": -2.2, "tensor": [[-2.56, 0, 0], [0, -1.43, 0.04], [0, 0.07, -2.62]]}, {"site": "O2", "mean": -1.95, "tensor": [[-1.57, 0.73, 0.28], [0.67, -2.53, -0.49], [0.53, -0.95, -1.74]]}], "infrared_active_frequencies_cm-1": [53, 72, 75, 104, 111, 125, 144, 152, 214, 248, 294, 330, 340, 403, 500, 508, 522, 764, 812, 841], "permittivity_that_each_adds": null, "other_optical_frequencies_cm-1": [-106, 58, 59, 70, 99, 101, 105, 123, 128, 137, 142, 182, 183, 210, 214, 229, 238, 257, 297, 323, 325, 384, 393, 426, 505, 517, 547, 588, 606, 748, 799, 846, 875, 881], "highest_polar_longitudinal_frequency_cm-1": 867}, "structure": {"cell": {"a": 9.769, "c": 13.559}, "sites": [["Sr", "18e", 0.3253, 0, 0.25], ["W", "12c", 0, 0, 0.1424], ["O", "18e", 0.8493, 0, 0.25], ["O", "36f", 0.005, 0.1706, 0.4132]], "relaxed_in": "r²SCAN", "starting_structure": "a calculated one from the Materials Project"}, "ground_state": {"method": "r²SCAN", "program": "dft", "energy_above_hull_meV_per_atom": 70, "magnetic_order": "none"}, "notes_on_the_results": {"notes": ["The static permittivity is too unsure to count as a result. A vibration at Γ is imaginary, at 106i cm⁻¹, so in r²SCAN the crystal would distort, unless zero-point motion or heat holds it. The ions' response holds only at a minimum. Moving the atoms along the vibration at 106i cm⁻¹ would lower the space group to R-3. As calculated, the static permittivity would be 20.5 in the plane of a and b and 29.2 along c, with a mean of 23.4.", "The lowest optical vibration's kinetic energy is 100% O, and the highest one's 98% O.", "By site, the lowest vibration's kinetic energy is 69% O2 and 30% O1.", "The structure's symmetry forbids piezoelectricity."]}, "run_times": {"this_property": ["r²SCAN DFPT Γ-point phonons, permittivity and Born charges with their ground state (28 atoms, 32 k-points, further k-points of its own for the field's response): 66 s on 16 vCPUs (AMD EPYC)."]}}